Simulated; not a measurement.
{"step": "Ir(hfac)(CO)2* → Ir(CF3C(O)CC(CF3)O)(CO)2* + H*", "abbreviations": {"hfac": "hexafluoroacetylacetonate, C5HO2F6"}, "face": "Ir(211)", "about": "Part of a network of reactions for the thermal atomic layer deposition of Ir on itself. The slab was cut from the crystal at rev-vdW-DF2's lattice (a = 3.859 Å), and is 8.5 Å thick, with its lowest 50% of atoms held. It has (111) terraces three atoms wide, between (100) steps. In rev-vdW-DF2's tests of this slab with Cl, CO and an adatom, a finer k-mesh than the energies' moved an energy of adsorption by up to 0.008 eV (0.4%), a wider cell (where the site was the same) by 0.009 eV (0.5%), and more held layers by 0.02 eV (1.2%), where the percentages are of those energies' mean size.", "method": "Plane-wave PAW DFT in our DFT code. rev-vdW-DF2 made the structures and vibrations, from starts that learned potentials proposed, and r²SCAN+rVV10, optB88-vdW and RPBE are single points on those structures. optB88-vdW is close kin to rev-vdW-DF2, so their agreement shows little, and RPBE has no dispersion, so it binds large fragments too weakly. A star marks what is adsorbed. Each fragment is alone in its cell on a clean face, where a film that grows is crowded and rough. Energies are electronic, with no zero-point energy unless they say so. The slab is Ir120, with its lowest 60 atoms held, in a cell of 1.82 nm² by 25 Å, with a dipole correction. Its k-mesh is 2×2 shifted for structures and 2×2 shifted for energies, which are extrapolated from a Gaussian smearing of 0.2 eV. Each energy had a search for lower electronic states. rev-vdW-DF2's also tested for a magnet, and the other methods have spin only where it found one. Wavenumbers are with the slab held still, so by the reduced mass the stretch of a bond to one of its atoms is too low, by up to about half where that atom is much the lighter. Reactants and products are each at their lowest found, and apart, from runs that aren't among those timed here. For a metal complex that any cycle doses, a whole silane, H2, O2, O3 and N2O, that is only among the forms in which it lands from the gas. Free molecules and solids were relaxed in rev-vdW-DF2 too, in cells and meshes of their own, and each method has one cutoff for them and the slab. Atoms count as bonded within 1.22 times the sum of their covalent radii plus 0.1 Å, and hollows of different stacking aren't told apart.", "search": "The learned potential PET-MAD began 18 scans and 40 guesses with the bonds half made, and refined the lowest, which it also tried at 24 other places. Another learned potential climbed from 32 copies of the lowest tops. DFT tried 2 of the lowest paths, and a lower one may exist. Moves between sites and conformers are taken to be faster than the step. One calculator jumped between all these structures, which is the likely cause of any warning on its trajectory's energy.", "known_errors": ["Against 15 barriers of small molecules on Ru, Rh, Ir and NiAl, derived from measurements (three are those of functionals that match molecular beams, one of them RPBE), the mean absolute error was 0.41 eV (46% of the mean size) in rev-vdW-DF2, 0.50 (55%) in r²SCAN+rVV10, 0.35 (39%) in optB88-vdW and 0.16 (18%) in RPBE. On average rev-vdW-DF2 put the 7 from the gas 0.56 eV (77%) too low, the 5 splittings on the surface 0.29 eV (31%) too low and the 3 recombinations 0.28 eV (22%) too high. In rev-vdW-DF2, 29 differences between them of over 0.2 eV (0.87 on average) were 58% off, and 86% had the right sign. So rev-vdW-DF2 missed our pass mark (0.2 eV and 25%, with differences under 50% off and 85% right in sign). RPBE met it. Trends between faces are barely tested. No measured case had a halogen, a precursor or a large ligand, or was on Mo or a silicide.", "In all 26 whole reactions that were checked against tabulated enthalpies (of metal halides, carbonyls and RuO₄), all four methods put the way from the gaseous precursor to the film too far uphill, by a mean 1.6 to 1.9 eV a molecule (47% to 57% of the mean size). Their spread doesn't show this error, and how it's shared among the steps is unknown.", "A random 162 steps were searched again on PET-MAD alone, about three times as hard and from another seed. In rev-vdW-DF2 its top was over 0.1 eV lower (about 14% of a typical barrier) in 24, and that much higher in 11. Only 10 of the lower ones were converged saddles that lead to the products, and those were at most 0.5 eV lower.", "As a test of the program alone, VASP made r²SCAN+rVV10 single points on the same structures for 1099 steps of smaller fragments without spin. Its barriers differed from our DFT code's by a mean 0.004 eV (0.6% of their mean size), and by at most 0.03."], "outcome": "The top is a saddle that was converged on DFT's forces, with a negative curvature along its mode. DFT relaxations from its two sides gave the structures before and after it. Those could stop at 0.05 eV/Å, so either may be a shelf and no true minimum.", "top_above_the_reactants_eV": {"rev-vdW-DF2": 1.58, "r²SCAN+rVV10": 1.57, "optB88-vdW": 1.64, "RPBE": 1.69, "range": "0.12 eV, 7% of their mean size (0.07 eV without RPBE)"}, "top_above_the_free_molecule_eV": {"rev-vdW-DF2": -2.62, "r²SCAN+rVV10": -3.44, "optB88-vdW": -2.48, "RPBE": 0.05, "range": "3.49 eV, 163% of their mean size (0.96 eV without RPBE)", "signs": "differ, but only by RPBE's"}, "reaction_energy_eV": {"rev-vdW-DF2": -0.13, "r²SCAN+rVV10": -0.19, "optB88-vdW": -0.03, "RPBE": -0.15, "range": "0.16 eV, 128% of their mean size (0.16 eV without RPBE)", "signs": "too near zero to tell"}, "rates": {"about": "By transition-state theory, at kT/h over the highest in free energy of the top and the two sides, with no tunnelling, diffusion or count of equivalent paths. Where two fragments meet, a constant is per site, and is to be multiplied by both coverages. The adsorbate's atoms vibrate harmonically on a rigid slab, with imaginary modes and those under 50 cm⁻¹ raised to that, which understates the entropy of what is loosely bound.", "°C": [200, 300, 400], "forward": {"rev-vdW-DF2_zero_point_change_to_the_top_eV": -0.15, "rev-vdW-DF2_prefactor_over_the_top_at_300_°C_per_s": "1.9e+13", "log10_rate_constant_per_s": {"rev-vdW-DF2": [-2.0, 0.7, 2.7], "r²SCAN+rVV10": [-1.8, 0.9, 2.8], "optB88-vdW": [-2.6, 0.2, 2.2], "RPBE": [-3.2, -0.2, 1.8], "range": [1.4, 1.1, 1.0], "range_without_RPBE": [0.8, 0.7, 0.6]}}, "backward": {"rev-vdW-DF2_zero_point_change_to_the_top_eV": -0.05, "rev-vdW-DF2_prefactor_over_the_top_at_300_°C_per_s": "2.3e+13", "log10_rate_constant_per_s": {"rev-vdW-DF2": [-4.4, -1.2, 1.0], "r²SCAN+rVV10": [-4.9, -1.6, 0.7], "optB88-vdW": [-4.0, -0.9, 1.3], "RPBE": [-5.9, -2.4, 0.0], "range": [1.9, 1.5, 1.3], "range_without_RPBE": [0.9, 0.7, 0.6]}}, "from_the_gas": {"about": "Of an ideal gas that is trapped at every collision, and then either leaves or takes this step, on 15 sites a nm².", "collisions_per_site_and_s_at_10_Pa": [3800.0, 3400.0, 3200.0], "log10_chance_per_collision": {"rev-vdW-DF2": [0.0, 0.0, 0.0], "r²SCAN+rVV10": [0.0, 0.0, 0.0], "optB88-vdW": [0.0, 0.0, 0.0], "RPBE": [-3.9, -4.0, -4.1], "range": [3.9, 4.0, 4.1], "range_without_RPBE": [0.0, 0.0, 0.0]}}}, "in_rev-vdW-DF2": {"apart": {"Ir(hfac)(CO)2*": "Ir to 5 Ir; C to 1 Ir (×4); O to 1 Ir", "Ir(CF3C(O)CC(CF3)O)(CO)2*": "Ir to 5 Ir; C to 1 Ir (×3); O to 1 Ir (×2)", "H*": "H to 2 Ir"}, "along_the_path": {"before": {"eV_against_the_top_on_the_structures_mesh": -0.88, "parting_C8–H9_Å": 1.1, "bonded": "Ir to 5 Ir; C to 1 Ir (×3)"}, "top": {"eV_against_the_top_on_the_structures_mesh": 0.0, "parting_C8–H9_Å": 1.55, "bonded": "Ir to 5 Ir; C to 1 Ir (×2); C to 2 Ir; H to 1 Ir"}, "after": {"eV_against_the_top_on_the_structures_mesh": -0.74, "parting_C8–H9_Å": 2.78, "bonded": "Ir to 5 Ir; C to 1 Ir (×2); O to 1 Ir; C to 2 Ir; H to 2 Ir"}}, "at_the_top": {"bonds_to_the_slab_Å": {"Ir1–Ir(s)": [2.63, 2.71, 2.75, 2.75, 2.89], "C2–Ir(s)": [2.01], "C8–Ir(s)": [2.08, 2.16], "H9–Ir(s)": [1.67], "C10–Ir(s)": [2.13]}, "own_bonds_Å": {"Ir1–C2": 2.1, "C2–O3": 1.18, "Ir1–C4": 1.86, "C4–O5": 1.15, "O6–C7": 1.23, "C7–C8": 1.49, "C8–C10": 1.49, "Ir1–O11": 2.14, "C10–O11": 1.34, "C10–C12": 1.53, "C12–F13": 1.35, "C12–F14": 1.36, "C12–F15": 1.35, "C7–C16": 1.57, "C16–F17": 1.35, "C16–F18": 1.34, "C16–F19": 1.35}, "bader_charge_e": -0.63, "bader_charges_e": {"Ir1": 0.52, "C2": 0.85, "O3": -1.07, "C4": 1.01, "O5": -1.08, "O6": -1.08, "C7": 0.97, "C8": -0.23, "C10": 0.6, "O11": -0.97, "C12": 1.77, "F13": -0.63, "F14": -0.64, "F15": -0.61, "C16": 1.78, "F17": -0.63, "F18": -0.61, "F19": -0.63}, "work_function_eV": {"clean": 5.53, "with_it": 5.96}, "d_band_centre_of_the_bonded_atoms_when_clean_eV": -2.08, "largest_move_of_a_slab_atom_Å": 0.25, "wavenumbers_cm-1": "929i 26 29 42 53 57 60 62 70 78 85 105 113 119 126 153 202 208 219 225 242 280 317 356 383 388 405 418 445 460 478 488 490 503 507 555 570 590 599 663 677 711 773 799 986 1061 1074 1095 1101 1130 1136 1176 1232 1544 1815 1898 2009", "structure_Å": "Ir1 0.00 0.00 0.98; C2 1.86 0.82 1.50; O3 2.36 1.14 2.52; C4 0.37 -1.49 2.03; O5 0.60 -2.41 2.68; O6 0.46 3.37 1.40; C7 -0.70 3.50 1.82; C8 -1.94 2.75 1.47; H9 -3.20 3.62 1.74; C10 -2.14 1.47 2.20; O11 -1.02 0.89 2.64; C12 -3.34 1.19 3.11; F13 -3.60 -0.13 3.18; F14 -4.47 1.81 2.68; F15 -3.09 1.63 4.36; C16 -0.85 4.57 2.96; F17 -0.80 5.81 2.43; F18 0.16 4.44 3.82; F19 -2.01 4.44 3.64; Ir(s) -0.21 1.60 -1.41; Ir(s) 0.33 -1.11 -1.39; Ir(s) 2.22 0.71 -0.47; Ir(s) -2.35 1.13 0.11; Ir(s) -1.98 -1.57 0.01; Ir(s) -3.01 3.88 0.09"}}, "notes": ["Whatever has over nine atoms other than H is in a wider cell than the rest. Each energy is taken against its own cell's clean slab."], "run_times": ["a search for a fragment's poses with the learned potential PET-MAD (139 atoms): 3,022 s on 16 vCPUs (AMD EPYC).", "a search for a step's saddles with the learned potential PET-MAD (139 atoms): 2,935 s on 16 vCPUs (AMD EPYC).", "rev-vdW-DF2 search for a saddle and its ends in our DFT code, with the learned potential PET-MAD choosing the steps (139 atoms): 3,279 s on 16 vCPUs (Intel Xeon).", "rev-vdW-DF2 relaxation of a slab in our DFT code (120 atoms): 117 s on 16 vCPUs (AMD EPYC).", "rev-vdW-DF2 single point on a slab in our DFT code, with a search for lower electronic states, 3 runs (120 to 139 atoms): 74 to 709 s each on 16 vCPUs (AMD EPYC, Intel Xeon).", "r²SCAN+rVV10 single point on a slab in our DFT code, with a search for lower electronic states, 2 runs (120 to 139 atoms): 287 to 294 s each on 16 vCPUs (AMD EPYC).", "optB88-vdW single point on a slab in our DFT code, with a search for lower electronic states, 2 runs (120 to 139 atoms): 105 to 106 s each on 16 vCPUs (AMD EPYC).", "RPBE single point on a slab in our DFT code, with a search for lower electronic states, 2 runs (120 to 139 atoms): 81 to 164 s each on 16 vCPUs (AMD EPYC).", "searches for saddles and their ends with a learned potential, and not DFT (139 atoms): 16 s on one shared H100.", "rev-vdW-DF2 force constants of an adsorbate by finite differences in our DFT code, 4 runs (139 atoms): 1,076 to 3,312 s each on 16 vCPUs (AMD EPYC, Intel Xeon)."]}